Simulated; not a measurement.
{"material": "amorphous SiO₂/largely crystalline HfO₂ with an oxide layer of 75% Na and 25% Tb", "family": "dipole layers between amorphous silica and largely crystalline hafnia", "design": {"dopant": "Na", "codopant": "Tb", "share": 25}, "added_cations_1e14_per_cm2": {"Na": 5.44, "Tb": 1.81}, "method": "Learned potentials made this structure. NEP89 quenched the two films, and PET-MAD relaxed them, and then, with every mass set to 25 u, melted the middle of the stack at 5000 K, held it at 3200 K for 4.5 ps, cooled it to 1400 K in 9 ps and then to 100 K, and relaxed it. r²SCAN in our DFT code at 500 eV (PAW, Γ point, dipole correction) then relaxed it for up to 12 steps, towards 0.12 eV/Å. Atoms tagged 0 stayed where the potentials put them, and those tagged 2 moved as one body. The undoped stacks' and crystalline oxides' values were calculated beforehand in our DFT code, with the same PAW files. A threshold shift is the vacuum step of a blank, which is the same stack with a layer of HfO₂, less this stack's. The learned potential is poor for open 4f shells, so it melted Y in place of Tb, and only the DFT relaxation tells the two apart. There Tb is trivalent, with its 4f electrons held in the core, so their levels are left out of the gap.", "check_against_measurements": "This method missed its check: for six elements, differences between mean shifts were 0.32 V off, where 0.25 was allowed and predicting no change gives 0.44. That supports a large change's direction, and not its size. The other quantities are unchecked. No measured shift was compared for Na. No measured shift was compared for Tb.", "limits": "There is no silicon channel, gate metal or fixed charge, and the layer was put at the interface by hand. The potentials have no explicit long-range electrostatics. PET-MAD's energies favour large dipoles more than r²SCAN's do, so it probably exaggerates differences between layers. The slab's free faces can set its gap. The melt's height is fixed by an assumed volume for each oxide, which the added thickness mostly repeats.", "note": "This is one small glass. Its step scatters from glass to glass by 0.6 to 1.2 V, depending on the layer, so only the mean of many is a prediction. A state's shares are as our DFT code divides it among the atoms, and another division would give other shares.", "caution": "Some of these results are doubtful; see the notes after them.", "zero_of_the_shifts": "The blank only adds HfO₂ to HfO₂, which should shift nothing, yet its vacuum step lies 0.26 ± 0.05 V from that of the stack with no layer, for an unknown cause. So the zero of these shifts is unsure by about that much, and those from the blank were mostly more negative than the measured ones.", "threshold_shift_of_all_cells_V": {"mean": -1.317, "standard_error": 0.083, "cells": 126, "mean_from_the_stack_with_no_layer": -1.059}, "r2SCAN": {"vacuum_step_hafnia_less_silica_eV": -1.242, "slab_gap_eV": 3.781, "highest_filled_state_shares": {"O": 0.94, "Si": 0.05, "Hf": 0.0, "Na": 0.01, "Tb": 0.0}, "lowest_empty_state_shares": {"O": 0.39, "Si": 0.0, "Hf": 0.61, "Na": 0.0, "Tb": 0.0}, "threshold_shift_V": -0.096, "largest_force_left_eV_per_angstrom": 0.086, "dopants": {"Na": {"effective_coordination_number": 3.67, "oxygen_bond_angstrom": 2.363, "share_of_its_oxygens_on_Si": 0.8, "share_of_its_oxygens_on_Hf": 0.3}, "Tb": {"effective_coordination_number": 5.1, "oxygen_bond_angstrom": 2.258, "share_of_its_oxygens_on_Si": 0.82, "share_of_its_oxygens_on_Hf": 0.27}}, "Si_O_Si_bridges": 39, "oxygens_on_one_Si": 18, "O_O_bonds": 0}, "structure_from_the_learned_potentials": {"cell_angstrom": [10.5, 10.5, 29.0], "elements": "O Si O O O O Si O O O Si O O O Si O O Si O Si O Si O O O Si O Si Si O Si Si O O O O Si O O O O O Si O O O O O Si Si Si Si O O O O O O O O Si O O Si Si Si O O Si O Si O Hf O O O Hf Hf Hf O O O Hf Hf O O O Hf Hf O O Hf O O O O Hf O O Hf Hf Hf O O O O O O Hf O Hf O O O O O Hf O Hf Hf O Hf O Hf O O O O O O Hf O Hf O O O O O Hf Hf O O O O Na Tb O O Na Na Na O O Na O O Na Tb", "tags": "10101111011001011011101010001011110111000010000100101010010000010110110022222221112212211212111112211222112221112121212121212121221122121211121111111111111111", "positions_angstrom": [[7.416, 3.306, 13.785], [9.276, 6.598, 9.153], [1.278, 9.946, 10.636], [2.996, 5.014, 5.436], [7.702, 2.072, 11.523], [0.786, 6.256, 16.009], [4.311, 7.783, 16.218], [0.256, 0.113, 12.951], [1.563, 6.036, 7.167], [9.139, 6.26, 10.696], [0.102, 0.329, 11.339], [9.256, 2.443, 7.721], [2.486, 1.594, 9.16], [5.138, 9.152, 16.144], [8.118, 1.306, 7.61], [0.601, 8.964, 15.094], [3.636, 5.322, 12.239], [5.619, 5.34, 8.707], [3.798, 10.426, 11.769], [2.889, 9.5, 10.725], [5.458, 3.392, 11.954], [3.418, 9.474, 7.69], [5.576, 8.981, 13.145], [8.483, 7.932, 8.635], [2.748, 7.996, 11.241], [4.455, 5.193, 6.139], [5.246, 6.572, 5.777], [1.819, 4.564, 6.504], [8.095, 7.662, 16.67], [4.248, 5.209, 7.797], [5.407, 10.26, 12.268], [1.529, 2.626, 10.004], [2.493, 3.397, 13.72], [1.494, 4.051, 17.786], [0.328, 7.123, 9.1], [6.046, 5.748, 13.025], [10.027, 9.344, 13.833], [2.481, 3.436, 10.991], [0.644, 3.569, 9.008], [4.739, 2.2, 7.853], [10.146, 8.079, 6.725], [4.772, 8.794, 7.114], [1.34, 7.769, 15.897], [6.522, 4.073, 8.188], [7.016, 1.912, 6.576], [3.622, 9.763, 9.293], [6.17, 6.789, 8.235], [6.431, 10.315, 10.977], [5.922, 2.996, 7.097], [5.887, 7.631, 6.862], [7.655, 0.772, 10.542], [8.675, 8.676, 7.209], [0.446, 1.873, 10.966], [8.685, 10.321, 7.258], [9.123, 0.03, 10.704], [0.257, 4.085, 6.4], [2.465, 3.141, 7.025], [10.104, 8.074, 12.853], [2.119, 8.528, 7.543], [7.323, 1.287, 9.024], [10.026, 3.853, 7.854], [3.101, 0.407, 6.957], [5.366, 3.873, 5.837], [5.204, 4.993, 11.882], [0.922, 7.451, 7.606], [6.6, 2.495, 12.683], [5.794, 1.131, 13.137], [9.201, 5.213, 8.254], [2.353, 4.28, 12.421], [5.464, 5.393, 10.303], [3.167, 1.871, 7.705], [7.318, 8.254, 6.371], [9.699, 2.532, 22.034], [8.344, 9.536, 23.495], [3.093, 6.031, 23.505], [8.344, 6.031, 23.496], [9.712, 6.03, 22.028], [7.042, 4.279, 23.134], [9.712, 9.533, 22.026], [6.876, 6.088, 19.74], [1.354, 0.865, 17.851], [8.891, 9.044, 17.001], [1.797, 7.781, 23.135], [7.049, 7.782, 23.126], [1.675, 6.114, 19.32], [8.285, 0.796, 21.544], [5.894, 2.534, 23.563], [0.214, 2.517, 18.398], [8.09, 7.737, 19.478], [3.036, 4.274, 21.554], [5.006, 6.322, 16.093], [1.789, 0.784, 23.142], [2.911, 7.783, 15.386], [6.934, 9.543, 19.583], [6.908, 2.648, 19.423], [6.738, 7.771, 17.738], [5.452, 9.724, 18.134], [0.641, 2.532, 23.564], [5.564, 4.279, 21.75], [5.444, 2.605, 17.829], [2.83, 4.239, 19.456], [4.459, 6.032, 22.032], [0.316, 4.279, 21.751], [5.904, 6.037, 23.554], [9.36, 0.986, 17.982], [9.396, 2.576, 19.954], [3.048, 7.784, 21.55], [5.563, 0.786, 21.75], [4.447, 2.533, 22.041], [1.628, 2.524, 19.823], [2.808, 0.827, 19.424], [4.153, 6.064, 19.908], [5.905, 9.53, 23.556], [5.414, 3.076, 15.959], [5.574, 7.783, 21.738], [6.754, 4.555, 17.698], [7.042, 0.784, 23.133], [6.64, 0.798, 17.718], [4.459, 9.533, 22.034], [0.036, 9.782, 18.093], [3.085, 2.535, 23.523], [2.694, 7.874, 19.478], [8.286, 4.273, 21.546], [8.071, 4.37, 19.38], [0.652, 6.035, 23.558], [4.152, 0.85, 17.916], [3.093, 9.535, 23.506], [4.149, 2.56, 19.85], [0.315, 0.786, 21.751], [3.034, 0.795, 21.555], [5.43, 5.983, 18.263], [4.176, 9.531, 19.83], [1.791, 4.279, 23.141], [8.336, 2.534, 23.514], [8.966, 6.772, 17.759], [0.326, 7.782, 21.741], [9.479, 4.125, 17.891], [8.299, 7.784, 21.541], [7.93, 0.889, 19.39], [0.24, 5.741, 17.915], [9.485, 9.404, 19.788], [0.651, 9.529, 23.557], [4.174, 4.354, 17.981], [7.772, 6.816, 15.377], [7.529, 7.802, 13.211], [6.547, 4.835, 15.1], [8.578, 9.718, 14.268], [0.993, 5.148, 12.304], [9.245, 4.239, 12.053], [2.579, 1.27, 13.312], [6.737, 0.084, 15.058], [9.501, 5.996, 19.925], [1.615, 9.554, 19.601], [2.992, 4.123, 15.773], [4.024, 7.76, 17.887], [1.26, 8.165, 17.516], [4.063, 7.423, 13.042], [0.707, 7.052, 11.426]]}, "structure_after_r2SCAN": {"cell_angstrom": [10.5, 10.5, 29.0], "elements": "O Si O O O O Si O O O Si O O O Si O O Si O Si O Si O O O Si O Si Si O Si Si O O O O Si O O O O O Si O O O O O Si Si Si Si O O O O O O O O Si O O Si Si Si O O Si O Si O Hf O O O Hf Hf Hf O O O Hf Hf O O O Hf Hf O O Hf O O O O Hf O O Hf Hf Hf O O O O O O Hf O Hf O O O O O Hf O Hf Hf O Hf O Hf O O O O O O Hf O Hf O O O O O Hf Hf O O O O Na Tb O O Na Na Na O O Na O O Na Tb", "tags": "10101111011001011011101010001011110111000010000100101010010000010110110022222221112212211212111112211222112221112121212121212121221122121211121111111111111111", "positions_angstrom": [[7.326, 3.314, 13.799], [9.276, 6.598, 9.153], [1.263, 9.974, 10.622], [2.996, 5.014, 5.436], [7.677, 2.077, 11.533], [0.337, 6.565, 15.679], [3.938, 8.084, 15.874], [0.224, 0.241, 12.901], [1.563, 6.036, 7.167], [9.116, 6.318, 10.709], [0.102, 0.398, 11.288], [9.256, 2.443, 7.721], [2.486, 1.594, 9.16], [4.712, 9.486, 15.81], [8.118, 1.306, 7.61], [0.184, 9.44, 15.264], [3.578, 5.262, 12.299], [5.619, 5.34, 8.707], [3.762, 10.466, 11.747], [2.872, 9.522, 10.715], [5.415, 3.371, 11.919], [3.418, 9.474, 7.69], [5.471, 8.944, 13.065], [8.483, 7.932, 8.635], [2.733, 8.003, 11.19], [4.455, 5.193, 6.139], [5.246, 6.572, 5.777], [1.819, 4.564, 6.504], [7.69, 8.016, 16.332], [4.248, 5.209, 7.797], [5.368, 10.258, 12.244], [1.545, 2.643, 9.977], [2.312, 3.282, 13.62], [1.098, 4.396, 17.435], [0.328, 7.123, 9.1], [6.004, 5.793, 12.871], [9.912, 9.529, 13.723], [2.517, 3.482, 10.906], [0.644, 3.569, 9.008], [4.739, 2.2, 7.853], [10.146, 8.079, 6.725], [4.772, 8.794, 7.114], [0.97, 8.034, 15.663], [6.522, 4.073, 8.188], [7.016, 1.912, 6.576], [3.622, 9.763, 9.293], [6.17, 6.789, 8.235], [6.416, 10.321, 10.968], [5.922, 2.996, 7.097], [5.887, 7.631, 6.862], [7.643, 0.778, 10.545], [8.675, 8.676, 7.209], [0.438, 1.935, 10.931], [8.685, 10.321, 7.258], [9.129, 0.067, 10.657], [0.257, 4.085, 6.4], [2.465, 3.141, 7.025], [10.433, 8.129, 13.115], [2.119, 8.528, 7.543], [7.323, 1.287, 9.024], [10.026, 3.853, 7.854], [3.101, 0.407, 6.957], [5.366, 3.873, 5.837], [5.123, 4.959, 11.833], [0.922, 7.451, 7.606], [6.55, 2.491, 12.675], [5.748, 1.125, 13.125], [9.201, 5.213, 8.254], [2.279, 4.222, 12.364], [5.355, 5.384, 10.275], [3.167, 1.871, 7.705], [7.318, 8.254, 6.371], [9.281, 2.847, 21.663], [7.926, 9.851, 23.123], [2.676, 6.347, 23.133], [7.926, 6.346, 23.125], [9.294, 6.346, 21.656], [6.625, 4.594, 22.762], [9.294, 9.848, 21.654], [6.479, 6.395, 19.384], [0.944, 1.176, 17.432], [8.289, 9.51, 16.521], [1.379, 8.096, 22.763], [6.631, 8.097, 22.754], [1.273, 6.387, 19.064], [7.868, 1.111, 21.173], [5.476, 2.849, 23.191], [-0.186, 2.844, 17.994], [7.66, 8.073, 19.136], [2.618, 4.589, 21.182], [4.635, 6.629, 15.723], [1.372, 1.099, 22.77], [2.502, 8.096, 15.083], [6.496, 9.84, 19.243], [6.528, 2.925, 19.078], [6.33, 8.055, 17.388], [5.024, 10.03, 17.785], [0.224, 2.847, 23.192], [5.147, 4.594, 21.378], [5.041, 2.878, 17.544], [2.421, 4.556, 19.091], [4.042, 6.347, 21.66], [-0.102, 4.594, 21.38], [5.486, 6.352, 23.183], [8.963, 1.31, 17.557], [9.01, 2.874, 19.566], [2.63, 8.099, 21.179], [5.146, 1.101, 21.378], [4.03, 2.848, 21.67], [1.217, 2.826, 19.428], [2.366, 1.123, 19.051], [3.758, 6.383, 19.545], [5.487, 9.845, 23.184], [5.027, 3.33, 15.674], [5.157, 8.098, 21.366], [6.372, 4.856, 17.372], [6.625, 1.1, 22.762], [6.244, 1.087, 17.375], [4.041, 9.849, 21.662], [-0.367, 10.092, 17.58], [2.668, 2.85, 23.151], [2.266, 8.188, 19.107], [7.869, 4.588, 21.174], [7.668, 4.663, 19.032], [0.235, 6.35, 23.187], [3.735, 1.154, 17.56], [2.675, 9.85, 23.134], [3.746, 2.864, 19.488], [-0.102, 1.101, 21.379], [2.617, 1.111, 21.184], [5.03, 6.293, 17.918], [3.74, 9.834, 19.464], [1.373, 4.594, 22.769], [7.918, 2.849, 23.142], [8.691, 7.316, 17.451], [-0.091, 8.098, 21.37], [9.066, 4.484, 17.531], [7.881, 8.099, 21.169], [7.564, 1.152, 19.002], [-0.149, 6.086, 17.63], [9.055, 9.754, 19.334], [0.234, 9.844, 23.186], [3.788, 4.66, 17.639], [7.471, 7.035, 15.124], [7.39, 7.81, 12.929], [6.364, 4.985, 14.945], [8.38, 9.796, 13.729], [0.933, 5.109, 12.229], [9.266, 4.148, 12.021], [2.784, 1.167, 13.586], [6.934, 0.348, 15.053], [9.088, 6.285, 19.556], [1.182, 9.891, 19.196], [2.765, 4.304, 15.52], [3.638, 8.046, 17.538], [0.919, 8.317, 17.314], [4.043, 7.371, 12.923], [0.706, 7.07, 11.462]]}, "notes_on_the_results": {"known_limit": "Where our DFT code holds a lanthanide's 4f shell in the core, it uses pslibrary's PAW files with an added f projector. That projector was set by agreement with VASP, so a repeat in VASP isn't wholly independent. "}, "run_times": ["melt and quench of 2 cells with the learned potential PET-MAD, 64 runs (158 atoms): 2,491 to 6,196 s each on 4 vCPUs (AMD EPYC, Intel Xeon).", "r²SCAN relaxation in our DFT code, 127 runs (158 atoms): 100 to 1,220 s each on 16 vCPUs (AMD EPYC, Intel Xeon).", "HSE06 single point in our DFT code, 4 runs (158 atoms): 748 to 918 s each on 16 vCPUs (Intel Xeon)."]}